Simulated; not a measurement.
{"formula": "Bi2Te3", "space_group": "P-3m1", "property": "lattice thermal conductivity", "of": {"temperature_K": 600}, "method": {"name": "the phonons' Boltzmann equation with three-phonon, four-phonon and isotope scattering, and wave-like tunnelling between branches, on forces from r²SCAN+rVV10", "program": "The DFT code, phono3py 4.13 and FourPhonon 1.3, with our own scripts for the force constants", "known_error": "In our tests near 300 K, some in PBEsol, crystals that were too anharmonic for this method or had imaginary modes came out at 0.3 to 4 times the measured value."}, "notes": ["An element's sites are numbered in the order in which the structure lists them.", "Wavevectors q are in the reciprocal axes of the conventional cell.", "The vibrations are calculated without spin–orbit coupling, which can shift them with such heavy atoms.", "The remaining notes are on the crystal's structure and ground state.", "The ground state's two gaps alone don't show whether spin–orbit coupling has inverted the bands.", "Without spin–orbit coupling, the gap in r²SCAN+rVV10 of a compound of Pb, Bi or Po can be far wider than the real one, as it is in PbTe and Bi₂Te₃.", "With spin–orbit coupling a gap in r²SCAN+rVV10 is usually too narrow, unless the bands are inverted, so it needn't be nearer the real one than the gap without."], "caution": "Some of these results are doubtful; see the notes after them.", "structure": {"cell": {"a": 4.376, "c": 10.745}, "sites": [["Bi", "2d", "1/3", "2/3", 0.1907], ["Te", "1a", 0, 0, 0], ["Te", "2d", "1/3", "2/3", 0.6492]], "relaxed_in": "r²SCAN+rVV10", "starting_structure": "a calculated one from the Alexandria database"}, "values": {"conductivity_W_per_m_K": null}, "ground_state": {"method": "r²SCAN+rVV10", "program": "dft", "energy_above_hull_meV_per_atom": 0, "magnetic_order": "none"}, "notes_on_the_results": {"notes": ["The conductivity isn't settled, since in displacements as large as thermal motion's at 600 K the cubic forces are 30.2% of the harmonic ones, and we trust force constants of the lattice at rest only up to 30%. Its phonons' widths are on average 4.8% of their frequencies. The fitted force constants give no imaginary phonon.", "The solution itself came to 0.98 W/(m K), as a mean over directions. That and the figures below may be far off, and count as no values. In our tests, crystals that were too anharmonic mostly came out at 0.4 to 0.9 times their measured conductivities, but CuI at 4 times. The force constants were fitted to the forces in 114 randomly displaced supercells, with Born charges found by perturbation theory with r²SCAN.", "By direction, the solution came to 1.28 W/(m K) in the plane of a and b, and 0.38 along c. Across weak bonds the value is the least sure: in three layered crystals, other random supercells moved it by 11 to 24%, and the ratio of the best direction to the worst by up to 37%.", "The heat capacity is 1.16 MJ/(m³ K). In displacements as large as classical thermal motion's, the cubic forces are 30% of the harmonic ones. The strongest bonds set that figure, which says little of a loosely held atom. Over all the modes, most of which carry little heat, the phonons' widths are on average 4.8% of their frequencies, and would be 3.1% without four-phonon scattering. Four-phonon collisions make 15% of the scattering of those that carry the heat.", "Half of the heat is carried by phonons below 24 cm⁻¹, and nine tenths below 83, in a spectrum that reaches 148. Half is carried by free paths of over 17 nm, in modes that hold 1.4% of the heat capacity. Half is carried by phonons that are faster than 1.3 km/s, and half by those that live longer than 14 ps. These medians follow whichever modes still carry the heat, so more scattering can raise them. Those figures are of the mean over directions. In the worst one, half of the heat is carried by modes that hold 0.12% of the heat capacity, and the carriers' velocities have a median component that way of 0.89 km/s, and their lifetimes a median of 43 ps. In the best, those are 1.1%, 1.0 km/s and 13 ps.", "By frequency, in steps of 20 cm⁻¹ from zero, the shares of the heat are 42, 34, 11, 3, 4 and 4%, with 3% above 120. By branch, counted from the lowest at each wavevector, the first 6 carry 24, 26, 30, 3, 3 and 2%, and the other 9 together 12%.", "These are the 8 modes with the largest shares of the heat on this mesh of 2,527 wavevectors, each with its number of equivalent wavevectors, its frequency, speed and lifetime, and their joint share: branch 3 at q = (1/19, 0, 0), ×6, 13 cm⁻¹, 2.7 km/s, 86 ps, 7.5%; branch 2 at q = (1/19, 0, 0), ×6, 7 cm⁻¹, 1.5 km/s, 130 ps, 3.3%; branch 3 at q = (1/19, 0, 1/7), ×6, 15 cm⁻¹, 2.4 km/s, 52 ps, 3.1%; branch 3 at q = (0, 1/19, 1/7), ×6, 15 cm⁻¹, 2.4 km/s, 38 ps, 2.2%; branch 1 at q = (0, 1/19, 1/7), ×6, 9 cm⁻¹, 1.3 km/s, 110 ps, 1.9%; branch 2 at q = (0, 1/19, 1/7), ×6, 9 cm⁻¹, 1.4 km/s, 91 ps, 1.7%; branch 3 at q = (1/19, 1/19, 1/7), ×12, 23 cm⁻¹, 2.2 km/s, 19 ps, 1.6%; branch 2 at q = (1/19, 0, 1/7), ×6, 9 cm⁻¹, 1.4 km/s, 79 ps, 1.5%. The modes nearest Γ also stand for the longer waves that the mesh misses, so their shares, and those of the lowest frequencies, depend on the mesh. The four-phonon rates are sampled at random, so the lifetime and share of a mode that is scattered mostly that way can be far off.", "It would be 20% higher without four-phonon scattering, the same with one isotope of each element, and 2% lower by relaxation times, which treat every collision as resisting the flow. Tunnelling between modes gives 11% of it, or 0.11 W/(m K), which is left out of the shares of the heat above. Our own correction for the longest sound waves, which phono3py's mesh samples poorly, gives 9% of the conductivity. In grains of 100 nm, whose walls scatter every phonon, it is 0.75 W/(m K), or 77% as much. Of the heat in those grains, tunnelling aside, half is carried below 29 cm⁻¹ and nine tenths below 94, and the lowest three branches carry 73%. With the bulk crystal's tunnelling, the conductivity within such a grain is 0.99 W/(m K) along a, 0.99 along b and 0.26 along c. Tunnelling isn't calculated again for the mean values without four-phonon scattering, with one isotope of each element and in grains, but is held at 0.11 W/(m K).", "By the fitted force constants, the lowest optical mode at Γ is 39 cm⁻¹, moving the atoms mostly perpendicular to c, with 71% of its kinetic energy on Bi and 29% on Te (29% on Te2); and the lowest mode of the waves that double the cell, at A, is 12 cm⁻¹, moving the atoms mostly perpendicular to c, with 53% of its kinetic energy on Bi and 47% on Te (31% on Te2 and 16% on Te1). Under 40 cm⁻¹ the fit can be off by tens of cm⁻¹, and can hide a weak instability.", "At 600 K its phonons are strongly damped. Heat then also shifts their frequencies, which is left out, and can change the value by a third or more.", "A separate calculation of its harmonic spectrum, by frozen waves, found no imaginary mode at its own wavevectors.", "The remaining notes are on the crystal's structure and ground state.", "The crystal's relaxation began in space group C2/m with 5 atoms in the primitive cell, and ended within 0.03 Å of the higher symmetry of space group P-3m1."]}, "run_times": {"this_property": ["Drawing of randomly displaced supercells: 1 s on 4 vCPUs (Intel Xeon).", "r²SCAN+rVV10 single point, 68 runs: from 8 s (30 atoms, 2×2×2 k-mesh) to 25 s (30 atoms, 12 k-points) on 16 vCPUs, summing to 16 min.", "r²SCAN+rVV10 single point, 50 runs: from 19 s (20 atoms, 2×2×2 k-mesh) to 37 s (25 atoms, 8 k-points) on 4 vCPUs (AMD EPYC), summing to 24 min.", "r²SCAN DFPT permittivity and Born charges with their ground state (5 atoms, 120 k-points, 676-point k-mesh for the density and further k-points of its own for the field's response): 2.1 min on 16 vCPUs (AMD EPYC).", "phono3py and FourPhonon, phonon Boltzmann transport with three-phonon scattering and randomly sampled four-phonon processes, after a fit of force constants to given forces (5 atoms, 2,527 three-phonon q-points): 2.9 min on 16 vCPUs (AMD EPYC).", "Together these used 7.3 vCPU-hours."]}}